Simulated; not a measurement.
{"formula": "CaMg30NiO32", "space_group": "P4/mmm", "property": "electric field gradients and quadrupole couplings", "method": {"name": "r²SCAN+U (U = 2.4 eV on Ni)", "program": "our DFT code", "known_error": "In our tests on 74 crystals, none a known magnet or with a U, 83 quadrupole couplings lay typically 10% from the measured ones, but small ones can be far off, and in four salts with nearly degenerate d orbitals Fe's Mössbauer splittings were mostly 1.6 to 3 times too large."}, "notes": ["The gradients are for atoms at rest. Vzz is the tensor's principal value of largest size. A coupling is the size of eQVzz/h, for the isotope's tabulated quadrupole moment Q (Stone, IAEA, INDC(NDS)-0833, 2021). A site's number counts its element's sites in the structure's order.", "The gradient at Ni is less sure than the known error says. In our repeats of gradients over 0.3 × 10²¹ V/m² that passed our other checks, our DFT code's and VASP's sizes differed by over a quarter at 17 of 48 sites of Ni and 12 of 44 of Ir, against 4% of all others.", "The gradients are those of the magnetic state, whose order, uneven filling of the orbitals or slight distortion can give a site a gradient or an asymmetry that the structure's symmetry forbids. Where it makes a site's atoms differ, the largest is given. An NQR line leaves out the hyperfine field of that order, which would split it.", "The remaining notes are on the crystal's structure and ground state.", "In our tests on oxides of divalent Mn or Ni, the gap in r²SCAN with a U was mostly too narrow, by up to 1.8 eV.", "r²SCAN+U can choose the wrong magnetic order, or give one to a crystal that really has none."], "caution": "The crystal's structure or ground state is in some doubt; see the notes after the results.", "structure": {"cell": {"a": 8.455, "c": 8.451}, "sites": [["Ca", "1a", 0, 0, 0], ["Mg", "1c", 0.5, 0.5, 0], ["Mg", "1d", 0.5, 0.5, 0.5], ["Mg", "2e", 0, 0.5, 0.5], ["Mg", "2f", 0, 0.5, 0], ["Mg", "4j", 0.2529, 0.2529, 0], ["Mg", "4k", 0.2497, 0.2497, 0.5], ["Mg", "8s", 0.2527, 0, 0.2534], ["Mg", "8t", 0.2502, 0.5, 0.2505], ["Ni", "1b", 0, 0, 0.5], ["O", "2g", 0, 0, 0.2615], ["O", "2h", 0.5, 0.5, 0.2506], ["O", "4i", 0, 0.5, 0.2523], ["O", "4l", 0.2625, 0, 0], ["O", "4m", 0.2534, 0, 0.5], ["O", "4n", 0.2522, 0.5, 0], ["O", "4o", 0.2504, 0.5, 0.5], ["O", "8r", 0.2497, 0.2497, 0.2501]], "relaxed_in": "r²SCAN+U (U = 2.4 eV on Ni)", "starting_structure": "a calculated one from the Materials Project"}, "values": {"sites": {"Ca": {"Vzz_1e21_V_per_m2": 0.47, "asymmetry": 0.0, "isotope": "43Ca", "quadrupole_coupling_size_MHz": 0.459, "highest_NQR_line_MHz": 0.098}, "Mg1": {"Vzz_1e21_V_per_m2": 0.29, "asymmetry": 0.0, "Vzz_axis": "along c (towards a neighbouring O)", "isotope": "25Mg", "quadrupole_coupling_size_MHz": 1.42, "highest_NQR_line_MHz": 0.426}, "Mg2": {"Vzz_1e21_V_per_m2": -0.022, "asymmetry": 0.0, "Vzz_axis": "along c (towards a neighbouring O)", "isotope": "25Mg", "quadrupole_coupling_size_MHz": 0.106, "highest_NQR_line_MHz": 0.032}, "Mg3": {"Vzz_1e21_V_per_m2": 0.26, "asymmetry": 0.57, "Vzz_axis": "at right angles to c (towards a neighbouring O)", "isotope": "25Mg", "quadrupole_coupling_size_MHz": 1.26, "highest_NQR_line_MHz": 0.357}, "Mg4": {"Vzz_1e21_V_per_m2": -1.86, "asymmetry": 0.0, "Vzz_axis": "at right angles to c (towards a neighbouring O)", "isotope": "25Mg", "quadrupole_coupling_size_MHz": 8.93, "highest_NQR_line_MHz": 2.68}, "Mg5": {"Vzz_1e21_V_per_m2": -0.185, "asymmetry": 0.78, "Vzz_axis": "at right angles to c", "isotope": "25Mg", "quadrupole_coupling_size_MHz": 0.892, "highest_NQR_line_MHz": 0.245}, "Mg6": {"Vzz_1e21_V_per_m2": 0.063, "asymmetry": 0.17, "Vzz_axis": "at right angles to c", "isotope": "25Mg", "quadrupole_coupling_size_MHz": 0.305, "highest_NQR_line_MHz": 0.091}, "Mg7": {"Vzz_1e21_V_per_m2": 0.171, "asymmetry": 0.51, "Vzz_axis": "at 48° to its shortest bond (to O)", "isotope": "25Mg", "quadrupole_coupling_size_MHz": 0.821, "highest_NQR_line_MHz": 0.235}, "Mg8": {"Vzz_1e21_V_per_m2": 0.064, "asymmetry": 0.79, "Vzz_axis": "at right angles to c (towards a neighbouring O)", "isotope": "25Mg", "quadrupole_coupling_size_MHz": 0.308, "highest_NQR_line_MHz": 0.084}, "Ni": {"Vzz_1e21_V_per_m2": -5.96, "asymmetry": 0.0, "isotope": "61Ni", "quadrupole_coupling_size_MHz": 23.3, "highest_NQR_line_MHz": 11.7}, "O1": {"Vzz_1e21_V_per_m2": 0.43, "asymmetry": 0.0, "isotope": "17O", "quadrupole_coupling_size_MHz": 0.269, "highest_NQR_line_MHz": 0.081}, "O2": {"Vzz_1e21_V_per_m2": -0.149, "asymmetry": 0.0, "isotope": "17O", "quadrupole_coupling_size_MHz": 0.092, "highest_NQR_line_MHz": 0.028}, "O3": {"Vzz_1e21_V_per_m2": 0.38, "asymmetry": 0.19, "isotope": "17O", "quadrupole_coupling_size_MHz": 0.233, "highest_NQR_line_MHz": 0.07}, "O4": {"Vzz_1e21_V_per_m2": -2.58, "asymmetry": 0.0, "isotope": "17O", "quadrupole_coupling_size_MHz": 1.6, "highest_NQR_line_MHz": 0.479}, "O5": {"Vzz_1e21_V_per_m2": 1.99, "asymmetry": 0.23, "isotope": "17O", "quadrupole_coupling_size_MHz": 1.23, "highest_NQR_line_MHz": 0.366}, "O6": {"Vzz_1e21_V_per_m2": 0.4, "asymmetry": 0.22, "isotope": "17O", "quadrupole_coupling_size_MHz": 0.25, "highest_NQR_line_MHz": 0.074}, "O7": {"Vzz_1e21_V_per_m2": -0.108, "asymmetry": 0.47, "isotope": "17O", "quadrupole_coupling_size_MHz": 0.067, "highest_NQR_line_MHz": 0.019}, "O8": {"Vzz_1e21_V_per_m2": 0.077, "asymmetry": 0.57, "isotope": "17O", "quadrupole_coupling_size_MHz": 0.048, "highest_NQR_line_MHz": 0.014}}}, "ground_state": {"method": "r²SCAN+U", "program": "our DFT code", "energy_above_hull_meV_per_atom": 17, "magnetic_order": "ferromagnetic", "kind_of_order_is_decided_in_this_method": false}, "notes_on_the_results": {"notes": ["The remaining notes are on the crystal's structure and ground state.", "The magnetic order is undecided, since the lowest states are too close to rank with confidence. The spins lie 8.5 Å or more apart and hardly couple, so they would be paramagnetic at all but the lowest temperatures.", "The gap depends on the order: in r²SCAN+U and on the same k-points, another state, with opposed spins and no net moment, has a gap that is 0.18 eV wider."]}, "run_times": {"this_property": ["Our DFT code, r²SCAN+U single point with electric field gradients (64 atoms, 128 k-points, spin-polarised): 1.7 min on 16 vCPUs (AMD EPYC)."]}}